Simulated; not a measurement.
{"formula": "Ca2HgOsO6", "space_group": "R3", "property": "Mössbauer parameters", "of": {"nucleus": "189Os"}, "method": {"name": "r²SCAN", "program": "dft", "known_error": "These runs use the DFT code's usual PAW data, as the ground state did."}, "notes": ["The parameters are for atoms at rest. Velocities are for the γ ray of 36.2 keV. The coupling is eQVzz, for the ground level's tabulated quadrupole moment Q of +860 mb (Stone, IAEA, INDC(NDS)-0833, 2021).", "The hyperfine field rests on the calculated magnetic order, leaves out its orbital and dipolar parts, which can be as large, and isn't given as a value. It has hardly been tested at this nucleus, and may be several times off.", "The isomer shift is against a source of ¹⁸⁹Ir, from the density at the nucleus by a straight line that is fitted to the measured shifts of 5 sites. So few sites, none of them in an alloy, make the known error itself unsure, and three of them are complex ions, which we calculated in salts of our own choice. We haven't compared this nucleus's calculated couplings with measured ones.", "Spin–orbit coupling is left out, which can move the gradients at and beside Hg and Os. In our tests it moved some heavy elements' by next to nothing, and Bi's in Bi₂Se₃ by over half.", "The gradients are those of the magnetic state, whose order, uneven filling of the orbitals or slight distortion can give a site a gradient or an asymmetry that the structure's symmetry forbids.", "The gradient at Os depends on how its open d shell is filled, which spin–orbit coupling, left out here, can change. In our tests on four salts of Fe with nearly degenerate d orbitals, the splittings were mostly 1.6 to 3 times too large.", "The remaining notes are on the crystal's structure and ground state.", "The magnetic orders were compared without spin–orbit coupling, which is strong on Os, and can change which is lowest.", "r²SCAN can choose the wrong magnetic order, or give one to a crystal that really has none."], "caution": "The crystal's structure or ground state is in some doubt; see the notes after the results.", "values": {"sites": {"Os": {"isomer_shift_mm_per_s": -1.08, "quadrupole_coupling_mm_per_s": -15.47, "Vzz_1e21_V_per_m2": -21.7, "asymmetry": 0.7, "Vzz_axis": "at 71° to its shortest bond (to O)", "contact_hyperfine_field_T": null}}}, "structure": {"cell": {"a": 5.698, "c": 15.478}, "sites": [["Ca", "3a", 0, 0, 0], ["Ca", "3a", 0, 0, 0.485], ["Hg", "3a", 0, 0, 0.2273], ["Os", "3a", 0, 0, 0.7991], ["O", "9b", 0, 0.2843, 0.7406], ["O", "9b", 0.0762, 0.6829, 0.5501]], "relaxed_in": "r²SCAN", "starting_structure": "a calculated one from the Alexandria database"}, "ground_state": {"method": "r²SCAN", "program": "dft", "energy_above_hull_meV_per_atom": 47, "magnetic_order": "antiferromagnetic", "kind_of_order_is_decided_in_this_method": false}, "notes_on_the_results": {"notes": ["At Os the calculation gives a contact hyperfine field of size 62.0 T.", "By Löwdin's projections in the DFT code, Os's d orbitals hold 5.57 electrons, and dxy + dx²−y² − (dxz + dyz)/2 − dz² is −0.32, with z along the axis of Vzz. These counts move charge from anions to cations, so they compare only between sites with like neighbours, and to about 0.03 electron. A positive imbalance makes Vzz more positive, but uneven p orbitals, which aren't counted, often outweigh it.", "The remaining notes are on the crystal's structure and ground state.", "The magnetic order is undecided, since the states that were compared may fill their orbitals differently.", "In its magnetic order, a distortion strains the crystal by up to 0.7% and shifts atoms by up to 0.06 Å, which is averaged out in the structure that is given.", "Without a U, the gap in r²SCAN of a compound with moments on an open d shell can be several times too narrow."]}, "run_times": {"this_property": ["r²SCAN single point with electric field gradients (20 atoms, 256 k-points, spin-polarised): 3.6 min on 16 vCPUs (Intel Xeon).", "r²SCAN single point (20 atoms, 256 k-points, spin-polarised): 1.7 min on 16 vCPUs (AMD EPYC).", "Together these used 85 vCPU-minutes."]}}